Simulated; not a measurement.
{"film": "IrSi", "face": "IrSi(011)", "precursor": "IrH(PF3)4", "co_reactants": ["SiH3CH3"], "about": "A calculated cycle of thermal atomic layer deposition (ALD), in growth on one face of the film itself, so it says nothing of nucleation on another material. Its values are calculated, and use a measurement only where they say so. The precursor and the process may never have been tried, and volatility wasn't calculated. * marks an adsorbed species, (g) a gas and (s) a solid. Formulas show which atoms are joined, and no multiple bonds.", "caveat": "In rev-vdW-DF2's tests of this slab with Cl, CO and an adatom, a finer k-mesh than the energies' moved an energy of adsorption by up to 0.03 eV (1.6%), and more held layers by 0.07 eV (4.1%), where the percentages are of those energies' mean size.", "series": ["Thermal ALD on IrSi(011) with SiH3CH3, in which the metal's precursor changes", "Thermal ALD on IrSi(011) from IrH(PF3)4, in which the co-reactant changes", "Thermal ALD from IrH(PF3)4 and SiH3CH3, in which the film or its face changes"], "conditions": "IrH(PF3)4 at 10 Pa for 2 s, then SiH3CH3 at 100 Pa for 10 s, each followed by 5 s in vacuum.", "method": {"slab": "The slab was cut from the crystal at rev-vdW-DF2's lattice (a = 5.556, b = 3.295, c = 6.265 Å), and is 7.4 Å thick, with its lowest 50% of atoms held and Si outermost. In rev-vdW-DF2 it had the lowest surface energy, by only 1 to 3%, of 38 endings of 9 low-index faces that aren't polar, each in its smallest cell, at chemical potentials midway between those of the film's equilibria with its two neighbouring solids.", "dft": "Plane-wave PAW DFT in our DFT code. Each adsorbed fragment and each step was calculated alone on a slab about 11 to 14 Å wide. Learned potentials proposed poses and paths, and rev-vdW-DF2 gave the structures and the adsorbates' harmonic vibrations. r²SCAN+rVV10, optB88-vdW and RPBE are single points on those. optB88-vdW is close kin to rev-vdW-DF2, so their agreement shows little. RPBE has no dispersion, and can leave a molecule unbound on those structures, which acts as a false barrier to its landing, so its kinetics means little for bulky precursors.", "network": "The steps were listed by rule: the loss of each ligand, the scissions of small fragments, chosen transfers of H and of ligands, and the ways to volatile products. A step outside that list may be faster. A metal complex or silane that any of our cycles doses is taken only in the pose in which it lands, even where a step makes it on the face. Some have a form that is lower by 0.2 to about 2 eV, so such a step can be far too slow. No step here joins C* to C2*, which can matter. ", "rates": "Harmonic transition-state theory, on the adsorbates' own modes less a saddle's lowest, with those under 50 cm⁻¹ raised to that, and ideal gases with their full entropy. There's no tunnelling, and equivalent paths count once. Diffusion and a molecule's landing in its adsorbed state are assumed to have no barrier. An atom joins or leaves a solid, with no barrier, as a bare adatom. On a flat face a lone one usually lies well above the solid, so the last ligand may leave more easily at a real step or island. A metal atom can also do so with one of the face's O, as at a kink, and in a further run with one halogen. Either can give etching, which may or may not be real. Where DFT's layers of a compound film's own elements, or of Al or Zn, gather into islands, atoms also pass straight between those and the solids, which can speed etching as well as growth, though a step's values are a lone adatom's. Other atoms first have to leave theirs.", "simulation": "Our own mean-field rate equations, with 15 sites a nm² and nothing fitted to measurements, ran from the clean face for up to 100 cycles. Residues can go on building up for thousands, so even a growth that isn't marked as still changing may later fall, or stop. By-products never return, one with a metal, Si or B but no C or H leaves no faster than its vapour pressure in that functional allows (where it isn't also a reactant, and the calculated solids and 100 Pa of O2 can make it up; RPBE's is often many powers of ten above the others', and can give false etching), and the face keeps its structure. In a cycle, residues stay on top and block the face, and a solid that their chemical potentials favour is only noted. The precursor was also run by itself, on the steps that all its cycles on this face share, and once more with its metal's carbides, nitrides, oxides and phosphides free to grow and one atomic layer of the film within reach. Any carbon of its own can also become graphite, with no barrier, in a third such run, and in no other. In those three its own O, and its N except on a nitride, are crowded as its other fragments are. No other solid has a surface of its own, so the model can miss the growth of an oxide that ends a real window. The cycles ended sooner only where they repeated exactly, or were very slow to integrate. Any others are marked as still changing if their deposit varied by over 5% plus 0.005 atoms a nm² in the last 30, unless they swing. A swing's mean can depend on the time steps. The metal and each calculated compound of the film's two elements can grow, with no barrier to nucleation or to mixing, though a bare metal atom reaches a compound only through its pure solid, and one atomic layer of the earlier film can react in each cycle, or in the whole of a reactant's run by itself. Many windows rest on that depth. Si or B that nothing takes up stays adsorbed, so its dose limits itself by assumption. Bare foreign adatoms that are under 1e-20 a site name no solid, unless the face also holds islands of them, or bare carbon chains.", "crowding": "A fragment's binding weakens as in DFT's layers of it, or of one with the same two or more atoms other than H, and steeply beyond the densest, which a small cell can make too sharp for a large ligand. Any other, and NH3, is raised by the layer's spreading pressure times its van der Waals footprint, and if it's volatile by at most its binding. Any attraction in DFT's layers is left out, unless single atoms gather into islands. A gas with a calculated vapour pressure counts as volatile above 1e-4 Pa, a sharp switch that can itself start or stop the growth. Only this cycle's own layers lend their curves, so another cycle on this face may crowd the same fragment differently. A molecule that may lie on top of the layer takes almost no room, so one that evaporates slowly can pile up past a layer. A metal complex's saddle is raised as its reactants are, and any other by the mean of its two sides. There are no hydrogen bonds between unlike species, so NH3 and H2O are hindered too much. In 5678 of our rev-vdW-DF2 calculations of a fragment or a saddle in a layer of another, made after this rule was chosen, the mean rise was 0.52 eV, and 0.80 eV by this rule, whose mean error was 0.50 eV (77% of the rises' mean size). 40% of those layers were of O, CO, Cl or F, and 75% on pure metals. A full layer can jam, since a step's products need their whole size in it, which can give a false lack of growth. Growth can be very sensitive to those sizes: making one residue 7% smaller cut one cycle's a hundredfold, and giving fragments that differ only in H their own sizes, in place of one, moved some onsets by over 200 K, in several functionals alike. The model also assumes that H crowds only H, that bare metal atoms crowd only each other, that a co-reactant's own O, N, halogen, Si, B, Al or Zn species crowd only each other (but for O beside a halide or oxide precursor), and that all the rest crowd each other. In DFT's layers those groups do crowd each other. The assumption stands in for a real layer's defects and for reactions on top of it, so the groups' amounts can add up to more than a real face holds. One further run has a single group."}, "checks_against_measurements": ["This model missed our pass mark against published processes (70% of each outcome right, and temperatures within 50 K, better than guessing their median and 75% in order). So did an earlier version, whose cases guided its changes. It ran at its own doses, on flat faces, and is fitted to no case, but wasn't built blind to any. Growth counted, self-limited or not, at any temperature that the paper tried, unless one foreign solid stayed favoured. The figures are rev-vdW-DF2's. Its new cases are too few for a pass. Of 6 processes that grew the metal, it grew it in 3, but all of those are just old cases with one more dose. In 6 that grew an oxide or a nitride, it grew no metal, but nothing else either. For 7 precursors, its temperatures of decomposition were a mean 219 K from the published ones (42% of the absolute temperature; +162 K with its sign), or 120 K (23%; +40 K) if their carbon can become graphite, against 85 K for guessing their median. Many of the published ones are only upper bounds, and one is disputed. On the old cases, which are no test of the changes, it grew the metal in 19 of the 24 that did (RPBE in 4, and rev-vdW-DF2 in 2 if every adsorbate crowds every other), and wrongly in 3 of the 11 that didn't. It was off by 78 K (16%; +58 K) in 18 lowest reported temperatures of growth, against 47 K for guessing, and by 267 K (50%; +255 K) in 8 of decomposition, or 126 K (24%; +37 K) with graphite, against 86 K. Temperatures outside 50 to 650 °C count as those ends, and without graphite 9 of the 15 precursors didn't decompose below 650 °C. Most of the processes that grew the metal burn the ligands of Ru, Rh or Ir, and none confirms the model's growth from a chloride, or of a silicide or an aluminide.", "Against the tabulated enthalpies of 26 whole reactions of 12 precursors (halides, carbonyls and RuO₄), for each molecule of precursor, the mean absolute error was 1.57 eV (47% of the mean size) in rev-vdW-DF2, 1.59 (47%) in r²SCAN+rVV10, 1.94 (57%) in optB88-vdW and 1.76 (52%) in RPBE. Every one was too far uphill in every method, so the methods' spread doesn't show this error. VASP repeated three of them in all but RPBE, and was a further 0.05 to 0.36 eV uphill (2% to 13% of the error). In rev-vdW-DF2, 93 differences between them of over 0.3 eV (5.1 on average) were 15% off, and 95% had the right sign. So rev-vdW-DF2 missed our pass mark (0.5 eV and 15%). For 3 that burn two precursors' ligands, the mean absolute error was 5.53 eV (8.9% of the mean size) in rev-vdW-DF2, 4.46 (7.1%) in r²SCAN+rVV10, 5.67 (9.1%) in optB88-vdW and 4.88 (7.8%) in RPBE. So rev-vdW-DF2 missed our pass mark (the same).", "Against 15 barriers of small molecules on Ru, Rh, Ir and NiAl, derived from measurements (three are those of functionals that match molecular beams, one of them RPBE), the mean absolute error was 0.41 eV (46% of the mean size) in rev-vdW-DF2, 0.50 (55%) in r²SCAN+rVV10, 0.35 (39%) in optB88-vdW and 0.16 (18%) in RPBE. On average rev-vdW-DF2 put the 7 from the gas 0.56 eV (77%) too low, the 5 splittings on the surface 0.29 eV (31%) too low and the 3 recombinations 0.28 eV (22%) too high. In rev-vdW-DF2, 29 differences between them of over 0.2 eV (0.87 on average) were 58% off, and 86% had the right sign. So rev-vdW-DF2 missed our pass mark (0.2 eV and 25%, with differences under 50% off and 85% right in sign). RPBE met it. Trends between faces are barely tested. No measured case had a halogen, a precursor or a large ligand, or was on Mo or a silicide.", "Against 9 binding energies of H, O and small molecules on Ru, Rh and Ir, derived from measurements, the mean absolute error was 0.33 eV (29% of the mean size) in rev-vdW-DF2, 0.49 (43%) in r²SCAN+rVV10, 0.33 (29%) in optB88-vdW and 0.29 (25%) in RPBE. In rev-vdW-DF2, all of them were too strong. RPBE's error is mostly that of NH₃ and two alkanes, which it binds too weakly or not at all. In rev-vdW-DF2, 7 differences between them of over 0.2 eV (0.61 on average) were 25% off, and 100% had the right sign. So rev-vdW-DF2 missed our pass mark (0.2 eV and 25%, with differences under 50% off and 85% right in sign). Trends between faces are barely tested. No measured case had a halogen, a precursor or a large ligand, or was on Mo or a compound."], "this_network": {"fragments": 60, "steps": {"with a saddle": 75, "with no saddle on their lowest proposed path": 6, "with an estimated top": 4, "dropped, since a fragment of theirs falls apart by itself": 1}, "layers": 14}, "how_steps_are_given": "Each functional's list is the reaction energy and the barrier (electronic, in eV), and log10 of the rate constant per second at 200, 300 and 400 °C. All are for the bare face, and count from reactants that lie apart, so crowding changes them. A rate is the constant times each reactant's coverage, and a landing's is for one site at its dose's pressure. The bonds and the prefactor are rev-vdW-DF2's, and the prefactor goes with the electronic barrier at 300 °C. The lists of fastest steps rank only scissions, chosen transfers and desorption, and not additions or most other reverse steps, which may be faster.", "cycle": {"simulation": "rev-vdW-DF2's at 400 °C", "outcome": "no growth of IrSi, with solid SiP favoured", "route": "A closed route for one unit of film, which doesn't run at any useful rate. It's pieced together from the commonest steps in any of that simulation's cycles, with a preference for taking up a co-reactant and for ordinary by-products.", "net": {"reaction": "IrH(PF3)4(g) + SiH3CH3(g) → IrSi(s) + 4 PF3(g) + 1/2 C2H4(g) + 5/2 H2(g)", "electronic energy, and free energy at 200, 300 and 400 °C with each gas at 1 bar, in eV": {"rev-vdW-DF2": [1.41, -2.39, -3.08, -3.77], "r²SCAN+rVV10": [2.47, -1.32, -2.02, -2.71], "optB88-vdW": [1.5, -2.29, -2.99, -3.68], "RPBE": [1.28, -2.51, -3.21, -3.9]}, "agreement": "The functionals agree on the sign at 300 °C, where they differ by up to 1.19 eV, or 42% of its mean size.", "by_other_methods": {"about": "Enthalpy at 298 K, partly from measurement. The gases and the solid's free atoms are in each method, in Gaussians, with rev-vdW-DF2's vibrations. The atoms condense by their elements' measured enthalpies of sublimation (CRC Handbook, 2000), and a compound forms from its elements in rev-vdW-DF2. It has no spin–orbit coupling, whose lowering of a heavy atom would put deposition further downhill. No rate or simulation uses it. Against the tabulated enthalpies of 12 reductions of gaseous halides and oxides by H₂, the mean absolute error was 0.46 eV (20% of the mean size) in ωB97M-V, 0.55 (23%) in ωB97M(2) and 0.35 (15%) in CCSD(T). So ωB97M-V missed our pass mark (0.5 eV and 15%). On the 26 reactions by which the slabs' methods were checked, the mean absolute error was 0.72 eV (21% of the mean size) in ωB97M-V, 0.85 (25%) in ωB97M(2) and 0.32 (9.4%) in CCSD(T). On the 3 that burn ligands, the mean absolute error was 1.68 eV (2.7% of the mean size) in ωB97M-V, 1.68 (2.7%) in ωB97M(2) and 0.32 (2.1%) in CCSD(T) (on the 1 that gave a value). No scored case had Rh or Ir.", "enthalpy_at_25_°C_eV": {"CCSD(T)": 1.82, "ωB97M-V": 1.8, "ωB97M(2)": 2.47}}}, "doses": [{"dose": "IrH(PF3)4", "sum": "IrH(PF3)4(g) + Si* → IrSi(s) + 4 PF3(g) + 1/2 H2(g)", "steps": [{"step": "IrH(PF3)4(g) → IrH(PF3)4*", "rev-vdW-DF2": [-0.95, 0.0, 3.5, 3.5, 3.5], "r²SCAN+rVV10": [-1.25, 0.0, 3.5, 3.5, 3.5], "optB88-vdW": [-1.18, 0.0, 3.5, 3.5, 3.5], "RPBE": [0.7, 0.7, -10.7, -9.2, -8.1]}, {"step": "IrH(PF3)4* → IrH(PF3)3* + PF3*", "rev-vdW-DF2": [-1.87, 0.24, 10.7, 11.1, 11.3], "r²SCAN+rVV10": [-2.17, 0.16, 11.6, 11.8, 12.0], "optB88-vdW": [-1.62, 0.36, 9.5, 10.1, 10.5], "RPBE": [-1.73, 0.43, 8.7, 9.4, 9.9], "bonds_at_the_saddle": "Ir–P 2.98 Å", "log10_prefactor": 13.2}, {"step": "IrH(PF3)3* → Ir(PF3)3* + H*", "rev-vdW-DF2": [-0.4, 0.01, 13.0, 13.0, 13.1], "r²SCAN+rVV10": [-0.59, 0.0, 13.0, 13.1, 13.1], "optB88-vdW": [-0.32, 0.02, 12.9, 12.9, 13.0], "RPBE": [-0.36, 0.02, 12.9, 12.9, 13.0], "bonds_at_the_saddle": "Ir–H 2.15 Å", "log10_prefactor": 13.1}, {"step": "Ir(PF3)3* → Ir(PF3)2* + PF3*", "rev-vdW-DF2": [-0.59, 0.77, 4.7, 6.2, 7.2], "r²SCAN+rVV10": [-0.56, 0.88, 3.6, 5.2, 6.3], "optB88-vdW": [-0.54, 0.74, 5.1, 6.4, 7.4], "RPBE": [-0.31, 0.78, 4.6, 6.0, 7.0], "bonds_at_the_saddle": "Ir–P 3.07 Å", "log10_prefactor": 12.9}, {"step": "Ir(PF3)2* → Ir(PF3)* + PF3*", "rev-vdW-DF2": [0.53, 1.24, -0.5, 1.7, 3.3], "r²SCAN+rVV10": [0.65, 1.41, -2.4, 0.3, 2.1], "optB88-vdW": [0.53, 1.19, 0.0, 2.2, 3.7], "RPBE": [0.44, 1.03, 1.8, 3.6, 5.0], "bonds_at_the_saddle": "Ir–P 2.37 Å", "log10_prefactor": 12.7}, {"step": "Ir(PF3)* → Ir* + PF3*", "rev-vdW-DF2": [0.9, 1.81, -6.7, -3.4, -1.0], "r²SCAN+rVV10": [1.0, 1.99, -8.6, -5.0, -2.4], "optB88-vdW": [0.87, 1.79, -6.5, -3.2, -0.9], "RPBE": [1.01, 2.06, -9.4, -5.6, -2.9], "bonds_at_the_saddle": "Ir–P 3.67 Å", "log10_prefactor": 12.5}, {"step": "PF3* → PF3(g)", "times": "4", "rev-vdW-DF2": [1.3, 1.3, 3.7, 5.9, 7.5], "r²SCAN+rVV10": [1.69, 1.69, -0.4, 2.5, 4.5], "optB88-vdW": [1.26, 1.26, 4.1, 6.3, 7.7], "RPBE": [0.71, 0.71, 10.1, 11.2, 11.9], "log10_prefactor": 17.4}, {"step": "2 H* → H2*", "times": "1/2", "rev-vdW-DF2": [0.66, 1.09, 2.3, 4.3, 5.7], "r²SCAN+rVV10": [0.99, 1.39, -0.9, 1.6, 3.5], "optB88-vdW": [0.51, 0.93, 3.9, 5.7, 6.9], "RPBE": [0.48, 1.01, 3.1, 5.0, 6.3], "bonds_at_the_saddle": "H–H 0.79 Å", "log10_prefactor": 13.9}, {"step": "H2* → H2(g)", "times": "1/2", "rev-vdW-DF2": [0.06, 0.06, 11.8, 11.7, 11.6], "r²SCAN+rVV10": [0.07, 0.07, 11.6, 11.6, 11.5], "optB88-vdW": [0.07, 0.07, 11.7, 11.6, 11.6], "RPBE": [-0.02, 0.0, 12.6, 12.4, 12.2], "log10_prefactor": 12.2}, {"step": "Ir* → Ir(s)", "reaction_energy_eV": {"rev-vdW-DF2": -1.2, "r²SCAN+rVV10": -1.33, "optB88-vdW": -1.1, "RPBE": -1.08}}, {"step": "3 Ir(s) + Si* → Ir3Si(s)", "times": "1/3", "reaction_energy_eV": {"rev-vdW-DF2": -0.91, "r²SCAN+rVV10": -1.09, "optB88-vdW": -0.86, "RPBE": -0.95}}, {"step": "1/2 Ir3Si(s) + Si* → 3/2 IrSi(s)", "times": "2/3", "reaction_energy_eV": {"rev-vdW-DF2": -0.74, "r²SCAN+rVV10": -0.88, "optB88-vdW": -0.78, "RPBE": -0.75}}]}, {"dose": "SiH3CH3", "sum": "SiH3CH3(g) → 1/2 C2H4(g) + 2 H2(g) + Si*", "steps": [{"step": "SiH3CH3(g) → SiH3CH3*", "rev-vdW-DF2": [-0.39, 0.0, 5.1, 5.0, 5.0], "r²SCAN+rVV10": [-0.49, 0.0, 5.1, 5.0, 5.0], "optB88-vdW": [-0.41, 0.0, 5.1, 5.0, 5.0], "RPBE": [0.14, 0.14, 0.9, 1.4, 1.8]}, {"step": "SiH3CH3* → SiH2CH3* + H*", "rev-vdW-DF2": [-1.56, 0.04, 12.0, 12.0, 12.1], "r²SCAN+rVV10": [-1.88, 0.07, 11.7, 11.8, 11.9], "optB88-vdW": [-1.32, 0.04, 12.0, 12.1, 12.1], "RPBE": [-1.27, 0.1, 11.3, 11.5, 11.6], "bonds_at_the_saddle": "Si–H 1.52 Å", "log10_prefactor": 12.4}, {"step": "SiH2CH3* → SiHCH3* + H*", "note": "Its lowest proposed path had no saddle. Any further barrier is the height of a pose on that path over the lowest one.", "rev-vdW-DF2": [-0.27, 0.28, 10.3, 10.9, 11.3], "r²SCAN+rVV10": [-0.36, 0.3, 10.1, 10.7, 11.2], "optB88-vdW": [-0.23, 0.25, 10.7, 11.2, 11.6], "RPBE": [-0.21, 0.27, 10.5, 11.1, 11.5], "log10_prefactor": 13.4}, {"step": "SiHCH3* → SiCH3* + H*", "rev-vdW-DF2": [0.0, 0.45, 8.2, 8.9, 9.5], "r²SCAN+rVV10": [-0.06, 0.53, 7.3, 8.2, 8.9], "optB88-vdW": [0.1, 0.52, 7.4, 8.3, 9.0], "RPBE": [-0.11, 0.38, 8.9, 9.5, 10.0], "bonds_at_the_saddle": "Si–H 1.73 Å", "log10_prefactor": 12.9}, {"step": "SiCH3* → CH3* + Si*", "rev-vdW-DF2": [-0.09, 1.19, 0.1, 2.2, 3.8], "r²SCAN+rVV10": [-0.09, 1.31, -1.1, 1.2, 2.9], "optB88-vdW": [-0.09, 1.18, 0.2, 2.3, 3.8], "RPBE": [-0.01, 1.38, -1.9, 0.6, 2.3], "bonds_at_the_saddle": "C–Si 2.09 Å", "log10_prefactor": 12.7}, {"step": "CH3* → CH2* + H*", "rev-vdW-DF2": [0.6, 1.09, 1.6, 3.5, 4.8], "r²SCAN+rVV10": [0.44, 1.09, 1.6, 3.4, 4.7], "optB88-vdW": [0.77, 1.16, 0.9, 2.9, 4.2], "RPBE": [0.86, 1.27, -0.3, 1.9, 3.5], "bonds_at_the_saddle": "C–H 1.63 Å", "log10_prefactor": 13.0}, {"step": "CH2* → CH* + H*", "times": "1/2", "rev-vdW-DF2": [0.76, 1.2, 1.6, 3.6, 5.0], "r²SCAN+rVV10": [0.79, 1.27, 0.8, 3.0, 4.5], "optB88-vdW": [0.79, 1.28, 0.7, 2.9, 4.5], "RPBE": [0.85, 1.28, 0.8, 2.9, 4.5], "bonds_at_the_saddle": "C–H 1.63 Å", "log10_prefactor": 14.2}, {"step": "CH2* + CH* → CH2CH*", "times": "1/2", "rev-vdW-DF2": [-0.85, 0.66, 5.9, 7.1, 8.0], "r²SCAN+rVV10": [-0.84, 0.77, 4.8, 6.2, 7.2], "optB88-vdW": [-0.9, 0.6, 6.5, 7.6, 8.4], "RPBE": [-1.01, 0.62, 6.3, 7.5, 8.3], "bonds_at_the_saddle": "C–C 1.99 Å", "log10_prefactor": 13.0}, {"step": "CH2CH* + H* → C2H4*", "times": "1/2", "rev-vdW-DF2": [-0.15, 0.56, 7.1, 8.2, 8.9], "r²SCAN+rVV10": [0.01, 0.8, 4.6, 6.1, 7.1], "optB88-vdW": [-0.28, 0.49, 7.9, 8.8, 9.4], "RPBE": [-0.21, 0.56, 7.1, 8.2, 8.9], "bonds_at_the_saddle": "C–H 1.67 Å", "log10_prefactor": 13.1}, {"step": "C2H4* → C2H4(g)", "times": "1/2", "rev-vdW-DF2": [1.16, 1.16, 5.3, 7.4, 8.8], "r²SCAN+rVV10": [1.43, 1.43, 2.4, 5.0, 6.7], "optB88-vdW": [1.08, 1.08, 6.2, 8.1, 9.4], "RPBE": [0.47, 0.47, 12.7, 13.1, 13.1], "log10_prefactor": 17.6}, {"step": "2 H* → H2*", "times": "2", "values": "as above"}, {"step": "H2* → H2(g)", "times": "2", "values": "as above"}]}]}, "competing_reactions": {"fastest_steps_of_each_reactant_and_ligand": {"IrH(PF3)4*": [{"step": "IrH(PF3)4* → IrH(PF3)4(g)", "rev-vdW-DF2": [0.95, 0.95, 9.8, 11.3, 12.4], "r²SCAN+rVV10": [1.25, 1.25, 6.5, 8.6, 10.1], "optB88-vdW": [1.18, 1.18, 7.3, 9.3, 10.7], "RPBE": [-0.7, 0.0, 13.0, 13.1, 13.1], "log10_prefactor": 19.6}, {"step": "IrH(PF3)4* → IrH(PF3)3* + PF3*", "values": "as above"}, {"step": "IrH(PF3)4* → Ir(PF3)4* + H*", "rev-vdW-DF2": [-0.49, 0.25, 10.6, 11.0, 11.3], "r²SCAN+rVV10": [-0.73, 0.21, 11.1, 11.4, 11.6], "optB88-vdW": [-0.31, 0.31, 9.9, 10.4, 10.8], "RPBE": [0.19, 0.53, 7.7, 8.6, 9.2], "bonds_at_the_saddle": "Ir–H 2.33 Å", "log10_prefactor": 13.2}], "SiH3CH3*": [{"step": "SiH3CH3* → SiH3CH3(g)", "rev-vdW-DF2": [0.39, 0.39, 11.5, 12.1, 12.4], "r²SCAN+rVV10": [0.49, 0.49, 10.4, 11.2, 11.7], "optB88-vdW": [0.41, 0.41, 11.3, 11.9, 12.3], "RPBE": [-0.14, 0.0, 13.0, 13.1, 13.1], "log10_prefactor": 15.5}, {"step": "SiH3CH3* → SiH2CH3* + H*", "values": "as above"}, {"step": "SiH3CH3* → SiH3* + CH3*", "note": "In DFT further bonds parted beyond its top.", "rev-vdW-DF2": [-1.53, 1.51, -3.6, -0.8, 1.1], "r²SCAN+rVV10": [-1.81, 1.5, -3.5, -0.7, 1.2], "optB88-vdW": [-1.36, 1.61, -4.6, -1.7, 0.4], "RPBE": [-1.3, 1.75, -6.1, -2.9, -0.7], "bonds_at_the_saddle": "C–Si 2.38 Å", "log10_prefactor": 12.5}], "PF3*": [{"step": "PF3* → PF2* + F*", "rev-vdW-DF2": [-1.17, 0.36, 8.4, 9.0, 9.5], "r²SCAN+rVV10": [-1.25, 0.43, 7.7, 8.4, 9.0], "optB88-vdW": [-1.17, 0.37, 8.3, 8.9, 9.4], "RPBE": [-1.17, 0.47, 7.2, 8.0, 8.6], "bonds_at_the_saddle": "P–F 1.75 Å", "log10_prefactor": 12.2}, {"step": "PF3* → PF3(g)", "values": "as above"}]}, "the_precursor_alone": {"about": "One dose and purge of the precursor on the clean face at 400 °C, in rev-vdW-DF2's simulation.", "gases_given_off_less_taken_up_per_nm2": {"PF3(g)": 0.85, "IrH(PF3)4(g)": -0.62, "H2(g)": 0.31}, "left_on_each_nm2": {"F*": 3.9, "P*": 1.3, "Ir(PF3)*": 0.34}, "one_of_its_routes": "IrH(PF3)4(g) → Ir(PF3)* + 3 PF3(g) + 1/2 H2(g)", "steps": [{"step": "IrH(PF3)4(g) → IrH(PF3)4*", "values": "as above"}, {"step": "IrH(PF3)4* → IrH(PF3)3* + PF3*", "values": "as above"}, {"step": "IrH(PF3)3* → Ir(PF3)3* + H*", "values": "as above"}, {"step": "Ir(PF3)3* → Ir(PF3)2* + PF3*", "values": "as above"}, {"step": "Ir(PF3)2* → Ir(PF3)* + PF3*", "values": "as above"}, {"step": "PF3* → PF3(g)", "times": "3", "values": "as above"}, {"step": "2 H* → H2*", "times": "1/2", "values": "as above"}, {"step": "H2* → H2(g)", "times": "1/2", "values": "as above"}]}, "by_thermodynamics": {"about": "Each reactant's most favourable overall reaction by itself or with the film, whatever its rate, among the calculated solids and this network's gases, by rev-vdW-DF2's free energy at 300 °C.", "IrH(PF3)4": {"reaction": "4 IrSi(s) + IrH(PF3)4(g) → Ir3Si(s) + 2 IrP2(s) + 3 SiF4(g) + 1/2 H2(g)", "electronic energy, and free energy at 200, 300 and 400 °C with each gas at 1 bar, in eV": {"rev-vdW-DF2": [-8.66, -10.08, -10.34, -10.6], "r²SCAN+rVV10": [-8.71, -10.13, -10.39, -10.65], "optB88-vdW": [-8.94, -10.36, -10.62, -10.88], "RPBE": [-7.83, -9.25, -9.51, -9.77]}, "agreement": "The functionals agree on the sign at 300 °C, where they differ by up to 1.11 eV, or 11% of its mean size."}, "SiH3CH3": {"reaction": "SiH3CH3(g) → SiC(s) + 3 H2(g)", "electronic energy, and free energy at 200, 300 and 400 °C with each gas at 1 bar, in eV": {"rev-vdW-DF2": [-0.01, -1.2, -1.38, -1.57], "r²SCAN+rVV10": [0.08, -1.11, -1.29, -1.48], "optB88-vdW": [0.03, -1.17, -1.35, -1.53], "RPBE": [0.6, -0.59, -0.77, -0.96]}, "agreement": "The functionals agree on the sign at 300 °C, where they differ by up to 0.61 eV, or 51% of its mean size."}}, "decomposition_in_the_gas": {"method": "Single points in Gaussian bases in our DFT code, on PBE0-D3(BJ) structures, for the single steps that a search with the learned potential OrbMol-v2 found likeliest. Saddles have transition-state theory's rates, and bonds that break without one a ceiling, from rejoining at every collision. The rates are for 10 Pa of the vapour in 100 Pa of N2, and are forward ones alone, so less is lost where the products rejoin. Surfaces, chains and routes of several steps aren't counted, and can be far faster. Against 5 measured rates of silanes' and aluminium alkyls' eliminations at high pressure, the rates were off by a mean factor of 18.1 in ωB97M-V, 19.8 in PBE0-D3(BJ) and 86.0 in r²SCAN-D4. As free-energy barriers, in ωB97M-V, 8 differences between them of over 0.2 eV (0.68 on average) were 29% off, and 100% had the right sign. So ωB97M-V missed our pass mark (tenfold, with differences under 50% off and 85% right in sign). No transition metal's rate was checked, nor the slowing at low pressure. These rates aren't in the simulation.", "IrH(PF3)4": {"fastest_at_400_°C": "IrH(PF3)4 → IrH(PF3)3 + PF3", "log10 of a ceiling on the calculated channels' forward rate per second at 200, 300 and 400 °C": {"ωB97M-V": [1.5, 4.7, 6.4], "PBE0-D3(BJ)": [0.6, 4.0, 6.1], "r²SCAN-D4": [0.6, 4.0, 6.1], "ωB97M(2)": [0.8, 4.2, 6.2], "CCSD(T)": [2.3, 5.4, 6.5]}}, "SiH3CH3": {"fastest_at_400_°C": "SiH3CH3 → SiHCH3 + H2", "doubts": ["This molecule is one of the check's. At 915 °C and high pressure, ωB97M-V's rate for single molecules is 1.8 times too slow."], "log10 of the calculated channels' forward rate per second at 200, 300 and 400 °C": {"ωB97M-V": [-14.1, -9.2, -5.7], "PBE0-D3(BJ)": [-12.9, -8.2, -4.9], "r²SCAN-D4": [-12.6, -7.9, -4.7], "ωB97M(2)": [-15.1, -10.0, -6.4], "CCSD(T)": [-14.6, -9.5, -6.0]}}}}, "simulated_growth": {"about": "Simulated every 25 °C. Growth is the metal's atoms a nm² in the last cycle, and counts from 0.15. It's unlimited, as in chemical vapour deposition, if it's over 30 or if a dose of the precursor by itself still deposits over a quarter as much after 200 to 1,900 s of it, on the shared steps, which lack any traps or routes that this cycle's add. That deposit may then still be changing, by tenfold or more. What one reactant deposits otherwise is named at about that share, and etching is a net loss of the metal. Such rates assume an endless supply of gas. Self-limited growth needn't be saturated, since the cycle may clear the residues that stop a reactant by itself. A window is where growth is self-limited, the metal's share of the deposit is within 9 at.% of the film's, the precursor doesn't go on depositing with its residues, and no foreign solid is named. One is named only if it's favoured at the end of every dose (in unlimited growth, of the precursor's), among the elements and the incomplete set of compounds, nearly all binary, that were calculated. The face also has to hold over one atom a nm² of each of its foreign elements, even if only in whole ligands, so a solid may be favoured within a window too. Of several, the one that gains most for each of its atoms is named, though another may be more stable. All four functionals put every checked deposition from a halide, a carbonyl or RuO4 too far uphill, by about half of its enthalpy's mean size, so a lack of growth, or etching, may be false even where they agree.", "doubt": "Any metal from the precursor by itself grows at this compound face's rates, though it would soon cover the face, so such growth may be false. Near or below the simulated amounts of P*, DFT's layers rebuild the face or react, so their saturation is unsure, and a real face may go on reacting.", "rev-vdW-DF2": {"outcomes": {"50 °C": "no growth of IrSi, with solid IrP2 favoured", "75 to 225 °C": "no growth of IrSi, with solid C favoured", "250 °C": "no growth of IrSi, with solid SiP favoured", "275 to 350 °C": "no growth of IrSi", "375 to 600 °C": "no growth of IrSi, with solid SiP favoured", "625 to 650 °C": "no growth of IrSi, with solid SiP favoured; the precursor by itself deposits more if its residues can form Ir2P"}, "°C": [100, 150, 200, 250, 300, 350, 400], "Ir in a cycle": [0, 0, 0, 0, 0.014, 0.0065, 0], "Si in a cycle": [0, 0, 0, 0, 0.024, 0.011, 0.0066], "Ir from the precursor alone": [0, 0, 0, 0, 0, 0.027, 0.026], "still_changing_in_the_last_cycle": "150 and 325 to 350 °C", "earlier_cycles_that_did_grow_where_the_last_doesn't,_if_ten_or_more": {"350 °C": 10}, "at_400_°C_where_the_cycles_give_no_growth": {"left_on_each_nm2": {"Si*": 16, "P*": 10}, "most_limiting_step": "IrH(PF3)4* → IrH(PF3)3* + PF3*, in the dose and purge of IrH(PF3)4. Its barrier on the bare face is 0.24 eV. Made ten times faster both ways, it raises the growth a few cycles later from 0.0039 to 0.0091, the most of 24 tried that pile up no residue. Over the last 20 of 200 more cycles the mean growth is 0.0085 with that haste, and 0.003 without."}}, "r²SCAN+rVV10": {"outcomes": {"50 to 100 °C": "no growth of IrSi, with solid IrP2 favoured", "125 to 300 °C": "no growth of IrSi, with solid C favoured", "325 °C": "no growth of IrSi, with solid SiP favoured", "350 to 400 °C": "no growth of IrSi", "425 to 625 °C": "no growth of IrSi, with solid SiP favoured", "650 °C": "no growth of IrSi, with solid SiP favoured; the precursor by itself deposits more if its residues can form Ir2P"}, "°C": [100, 150, 200, 250, 300, 350, 400], "Ir in a cycle": [0, 0, 0, 0, 0, 0.0099, 0.014], "Si in a cycle": [0, 0, 0, 0, 0, 0.016, 0.024], "Ir from the precursor alone": [0, 0, 0, 0, 0, 0, 0.032], "still_changing_in_the_last_cycle": "375 to 400 °C", "at_400_°C_where_the_cycles_give_no_growth": {"left_on_each_nm2": {"Si*": 16, "P*": 9.7, "Ir(PF3)*": 0.15}, "most_limiting_step": "None was found within a few cycles, but making IrH(PF3)4* → IrH(PF3)3* + PF3* ten times faster both ways helps later. Over the last 20 of 200 more cycles the mean growth is 0.014 with that haste, and 0.0084 without. No other step was followed so long."}}, "optB88-vdW": {"outcomes": {"50 °C": "no growth of IrSi, with solid IrP2 favoured", "75 to 225 °C": "no growth of IrSi, with solid C favoured", "250 to 575 °C": "no growth of IrSi, with solid SiP favoured", "600 to 650 °C": "no growth of IrSi, with solid SiP favoured; the precursor by itself deposits more if its residues can form IrP2"}, "°C": [100, 150, 200, 250, 300, 350, 400], "Ir in a cycle": [0, 0, 0, 0, 0.031, 0.007, 0], "Si in a cycle": [0, 0.0064, 0, 0, 0.052, 0.012, 0.0082], "Ir from the precursor alone": [0, 0, 0, 0, 0.0054, 0.025, 0.039], "still_changing_in_the_last_cycle": "325 °C", "earlier_cycles_that_did_grow_where_the_last_doesn't,_if_ten_or_more": {"350 °C": 13}, "at_400_°C_where_the_cycles_give_no_growth": {"left_on_each_nm2": {"Si*": 16, "P*": 10}, "most_limiting_step": "None was confirmed. Making Ir(PF3)* → Ir* + PF3* ten times faster both ways raises the growth a few cycles later from 0.0048 to 0.0082, the most of 26 tried that pile up no residue, but that gain fades. Over the last 20 of 200 more cycles the mean growth is 0.004 with that haste, and 0.0034 without. No other step was followed so long."}}, "RPBE": {"outcomes": {"50 to 100 °C": "no growth of IrSi", "125 to 300 °C": "no growth of IrSi, with solid C favoured", "325 to 650 °C": "no growth of IrSi"}, "°C": [100, 150, 200, 250, 300, 350, 400], "Ir in a cycle": [0, 0, 0, 0, 0, 0, 0], "Si in a cycle": [0.01, 0, 0, 0, 0, 0, 0], "Ir from the precursor alone": [0, 0, 0, 0, 0, 0, 0], "still_changing_in_the_last_cycle": "100 °C", "at_400_°C_where_the_cycles_give_no_growth": {"left_on_each_nm2": {"Si*": 15}}}, "rev-vdW-DF2, if every adsorbate crowds every other": {"50 to 125 °C": "no growth of IrSi, with solid IrP2 favoured", "150 to 350 °C": "no growth of IrSi, with solid C favoured", "375 to 575 °C": "no growth of IrSi, with solid SiP favoured", "600 to 650 °C": "no growth of IrSi, with solid SiP favoured; the precursor by itself deposits more if its residues can form Ir2P"}}, "one_simulated_cycle": {"about": "Cycle 100 of rev-vdW-DF2's simulation at 400 °C, on each nm². Only the largest amounts are given.", "doses": [{"dose": "IrH(PF3)4", "gases_given_off_less_taken_up": {"PF3(g)": 0.014}, "left_after_its_purge": {"Si*": 16, "P*": 10}, "change_in_solids": {}}, {"dose": "SiH3CH3", "gases_given_off_less_taken_up": {"H2(g)": 0.019, "SiH3CH3(g)": -0.0075}, "left_after_its_purge": {"Si*": 16, "P*": 10}, "change_in_solids": {}}]}, "simulated_window_up_to_400_°C": {"rev-vdW-DF2": "none", "r²SCAN+rVV10": "none", "optB88-vdW": "none", "RPBE": "none", "agreement": "No functional has one.", "rev-vdW-DF2, if every adsorbate crowds every other": "none"}}